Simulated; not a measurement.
{"formula": "CaBPO5", "space_group": "P3_121", "property": "effective masses", "method": {"name": "r²SCAN without spin–orbit coupling or phonons, as the bare bands' conductivity masses, averaged over each edge's carriers at 300 K", "program": "The DFT code and BoltzTraP2 26.3.1", "known_error": "In our tests against HSE06 with spin–orbit coupling, r²SCAN's mean masses were 8% off for the electrons of 12 semiconductors and 13% off for the holes of nine, which were mostly too light."}, "notes": ["A carrier's mass is the harmonic mean over directions.", "The distance to the next band is the least at one k-point, among the states within 0.1 eV of the edge.", "The remaining notes are on the crystal's structure and ground state.", "The gap in r²SCAN is typically 20 to 30% too narrow, by our tests."], "values": {"electron_mass_mₑ": 0.54, "electron_masses_by_direction_mₑ": {"in the ab plane": 0.57, "along c": 0.49}, "electron_density_of_states_mass_mₑ": 0.53, "effective_density_of_conduction_states_at_300_K_per_cm3": 9.7e+18, "conduction_bottom_at": "Γ", "distance_to_the_next_conduction_band_eV": 0.8, "hole_mass_mₑ": 1.5, "hole_masses_by_direction_mₑ": {"in the ab plane": 12, "along c": 0.55}, "hole_density_of_states_mass_mₑ": 3.1, "effective_density_of_valence_states_at_300_K_per_cm3": 1.4e+20, "valence_top_at": "Γ", "distance_to_the_next_valence_band_eV": 0.78}, "structure": {"cell": {"a": 6.623, "c": 6.723}, "sites": [["Ca", "3a", 0.3982, 0, "1/3"], ["B", "3a", 0.8977, 0, "1/3"], ["P", "3b", 0.4186, 0, "5/6"], ["O", "3b", 0.9521, 0, "5/6"], ["O", "6c", 0.1369, 0.6033, 0.3193], ["O", "6c", 0.158, 0.3503, 0.0402]], "relaxed_in": "r²SCAN", "starting_structure": "a calculated one from the Materials Project"}, "ground_state": {"method": "r²SCAN", "program": "dft", "energy_above_hull_meV_per_atom": 0, "magnetic_order": "none"}, "run_times": {"this_property": ["r²SCAN single point with band energies, 5 runs (24 atoms, 48 k-points): from 10 s (bands at 38 k-points) to 69 s (bands at 320 k-points) on 16 vCPUs, summing to 3.2 min.", "BoltzTraP2, band interpolation and Boltzmann transport (24 atoms, 2 bands, 407 irreducible k-points): 4 s on 4 vCPUs (Intel Xeon).", "Together these used 51 vCPU-minutes."]}}